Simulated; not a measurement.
{"formula": "AgGa4Al7", "space_group": "P-3m1", "property": "plasma frequency and Fermi velocity", "method": {"name": "r²SCAN", "program": "The DFT code and BoltzTraP2 26.3.1", "known_error": "In our tests on 28 metals, its plasma frequencies missed the measured ones by 13% in the median and were mostly too high, most of all in the magnets Fe and FeSn, at 1.7 and 2.6 times the measured."}, "notes": ["BoltzTraP2 interpolated the bands from 2114 irreducible k-points. The sums over the Fermi surface are at 300 K, without spin–orbit coupling. The plasma frequency is Drude's, unscreened. All electrons are taken to have one mean free path λ, which isn't calculated. Correlations that make electrons heavier are left out."], "values": {"plasma_frequency_eV": 9.12, "rms_fermi_velocity_1e5_m_per_s": 11.8, "resistivity_times_mean_free_path_1e-16_ohm_m2": 7.53, "lowest_plasma_frequency_eV": 8.58, "highest_plasma_frequency_eV": 9.38, "resistivity_times_mean_free_path_along_best_axis_1e-16_ohm_m2": 7.04, "resistivity_times_mean_free_path_along_worst_axis_1e-16_ohm_m2": 8.74}, "structure": {"cell": {"a": 2.884, "c": 27.327}, "sites": [["Ag", "1a", 0, 0, 0], ["Ga", "2d", "1/3", "2/3", 0.1658], ["Ga", "2d", "1/3", "2/3", 0.4158], ["Al", "1b", 0, 0, 0.5], ["Al", "2c", 0, 0, 0.2492], ["Al", "2d", "1/3", "2/3", 0.6682], ["Al", "2d", "1/3", "2/3", 0.9174]], "relaxed_in": "r²SCAN", "starting_structure": "a calculated one from the Alexandria database"}, "ground_state": {"method": "r²SCAN", "program": "dft", "energy_above_hull_meV_per_atom": 67, "magnetic_order": "none"}, "notes_on_the_results": {"notes": ["The plasma frequency is 9.38 eV in the ab plane and 8.58 along c, with a root mean square of 9.12. On their own k-mesh, these sums have 0.37 states per eV and atom at the Fermi level.", "The resistivity times λ is 7.04 × 10⁻¹⁶ Ω m² in the ab plane and 8.74 along c, with a harmonic mean of 7.53."]}, "run_times": {"this_property": ["r²SCAN single point with band energies, 10 runs (12 atoms, 392 k-points): from 7 s (bands at 122 k-points) to 48 s (bands at 1,057 k-points) on 16 vCPUs, summing to 3.8 min.", "BoltzTraP2, band interpolation and Boltzmann transport, 5 runs (12 atoms, 13 bands): from 29 s (122 irreducible k-points) to 55 s (2,114 irreducible k-points) on 4 vCPUs (AMD EPYC), summing to 3.0 min.", "Together these used 72 vCPU-minutes."]}}